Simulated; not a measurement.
{"formula": "BaIrO3", "space_group": "P6_3/mmc", "property": "optical response and colour of a metal", "method": {"name": "r²SCAN", "program": "dft", "known_error": "In our tests on 21 metals, its reflectance near 633 nm missed the measured one by 4 percentage points in the median, but by 19 to 28 in copper, TiN and AuAl₂, and in an earlier test by 38 in VN."}, "notes": ["The spectrum is that of independent particles, without local fields or spin–orbit coupling. The free electrons' damping isn't calculated, but taken as 0.1 eV. The transitions between bands are smeared by 0.1 eV, and their lifetimes, which would smooth peaks and dips, are left out.", "A reflectance is a flat surface's at normal incidence, and the colour is that of its mirror reflection in daylight. They and ε are means over polarisations. The film is free-standing and has that mean ε, and the sunlight is AM1.5G. The sphere is far smaller than the wavelength, and a value for a range is a mean over photon energy. The dip is the lowest clear local minimum from 390 to 750 nm, and its place is only rough.", "The lowest plasmon is taken as the first energy at which ε₁ rises through zero with an ε₂ under 2, or under 5 if that zero is sharp. The strongest peak of energy loss can lie far higher."], "caution": "Some of these results are doubtful; see the notes after them.", "structure": {"cell": {"a": 5.766, "c": 5.075}, "sites": [["Ba", "2c", "1/3", "2/3", 0.25], ["Ir", "2a", 0, 0, 0], ["O", "6h", 0.8419, 0.6838, 0.25]], "relaxed_in": "r²SCAN", "starting_structure": "a calculated one from the Open Quantum Materials Database"}, "values": {"unscreened_plasma_energy_of_free_electrons_eV": 2.79, "least_unscreened_plasma_energy_over_polarisations_eV": 0.85, "polarisation_of_plasmon_and_onset": "along c", "lowest_plasmon_eV": 1.92, "interband_onset_eV": 3.55, "width_of_clear_window_above_plasmon_eV": 1.63, "reflectance_percent": {"450 nm": 16, "550 nm": 11, "633 nm": 13, "650 nm": 18}, "permittivity_at_633_nm": {"ε1": 3.4, "ε2": 0.18}, "dip_in_reflectance": {"wavelength_nm": 600, "reflectance_percent": 10}, "interband_ε2": {"0.5 eV": 0.46, "0.75 eV": 0.04, "1 eV": 0.09, "1.25 eV": 0.25, "1.5 eV": 0.18, "2 eV": 0.06, "3 eV": 0.53, "5 eV": 1.3}, "colour_CIELAB": {"L*": 41, "a*": 4, "b*": -9, "C*": 10}, "sunlight_absorbed_by_an_opaque_piece_percent": 72, "daylight_through_a_10_nm_film_percent": 95, "width_of_hyperbolic_range_eV": 1.15, "absorption_of_a_small_sphere_in_water_um2_per_um3": {"400 to 700 nm": 1.5, "700 to 1350 nm": 14}, "mean_interband_ε2_from_800_to_2500_nm": 0.14}, "ground_state": {"method": "r²SCAN", "program": "dft", "energy_above_hull_meV_per_atom": 11, "magnetic_order": "none"}, "notes_on_the_results": {"notes": ["The free electrons' plasma energy is 2.79 eV (0.8 across c and 4.7 along c). The plasmon is given for light polarised along c, where the crystal conducts best. With the transitions between bands, the lowest plasmon lies at 1.92 eV, where that polarisation's ε₁ rises through zero and ε₂, with the free electrons' part, is 0.45. By axis, the lowest plasmons are: 0.67 eV across c and 1.92 eV along c.", "Up to 8 eV, the mean ε₂ of the transitions between bands has local peaks of 0.24 at 1.3 eV, 2.0 at 4.0 eV, 14 at 5.8 eV and 6.1 at 7.1 eV. For light polarised along c, the ε₂ of the transitions between bands first reaches 1 at 3.55 eV. It stays under 1 from the plasmon up to 3.55 eV, which is a clear window of 1.63 eV.", "At 633 nm, depending on the polarisation, it reflects 14% across c and 10% along c, a contrast of 5 points by the unrounded values.", "Between 0.5 and 5 eV, a small sphere of it in water absorbs with its most prominent peak at 1.54 eV, where its cross-section for each volume is 61 μm² per μm³ and ε is −3.4 + 0.89i for the polarisation that absorbs most. The sphere's plasmon needs ε₁ near −3.5 and a small ε₂.", "From 0.69 eV to 1.84 eV the crystal is hyperbolic: ε₁ is negative for one polarisation and positive for another, and in both larger in size than ε₂. The loss matters least at 0.92 eV, where ε is 2.7 + 0.12i across c and −20 + 2.9i along c. Its lower end is set by the positive ε₁, and just beyond it ε is 0.22 + 0.25i across c. Its upper end is set by the negative ε₁, and just beyond it ε is −0.48 + 0.50i along c.", "Its free electrons move almost only along one direction. Such a metal often opens a gap by a Peierls distortion, which needs a larger cell or less symmetry than the relaxation allows.", "The remaining notes are on the crystal's structure and ground state.", "The crystal lies 11 meV per atom above another structure of this formula, one from our own calculations in space group Pnma."]}, "run_times": {"this_property": ["r²SCAN single point with independent-particle optics (10 atoms, 576 k-points, 112 bands, k·p interpolation between the k-points): 65 s on 4 vCPUs (AMD EPYC)."]}}